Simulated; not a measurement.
{"formula": "SrP5", "space_group": "P2_1/m", "property": "orbital make-up of the electronic states", "method": {"name": "r²SCAN, with Löwdin's projections of the states", "program": "our DFT code", "known_error": "In our tests on 61 crystals, our DFT code and VASP agreed within 0.05 eV on a centre and 1 point on a share nine times in ten, but another choice of orbitals often changes a share by 10 to 60% of itself, and typically moves a centre by 0.1 eV, or by 0.3 for an early metal's d and 0.7 for a metal's p."}, "notes": ["Our DFT code projects the states on free atoms' orbitals, made orthogonal by Löwdin's method, and our own script averages over energy, so counts and shares are approximate.", "A shell's centre is the mean energy of the middle 80% of its filled states, over all its element's atoms, and its marks are the means around their 10% and 90% points. Its count includes its share of the bonds, so a formally empty shell has one too.", "Energies are from the Fermi level, and states are counted down to −17 eV. A shell may have gaps between its marks, so its centre is a mean and needn't be a level. Weight in a distant band can pull a mark far out, and the centre too.", "Densities of states are of both spins, and are converged to about 5%, except beside narrow peaks and in dips. Those at the Fermi level are averaged over about 0.1 eV, so beside a steep edge they take in its tail.", "The rest of the states lies in shells that aren't named, such as most elements' outer s, or in no orbital, as between the atoms. Most metals' empty p shells aren't projected on, so their neighbours' counts and shares take in part of that weight.", "The empty d shell of Sr is projected on for the shares, and not for the counts.", "The d shell of Sr is wide enough to take in part of the neighbours' states, so its weight at the Fermi level can be too high."], "structure": {"cell": {"a": 5.131, "b": 9.71, "c": 5.655, "beta": 104.8}, "sites": [["Sr", "2e", 0.0599, 0.25, 0.3755], ["P", "2e", 0.2995, 0.25, 0.9275], ["P", "4f", 0.3258, 0.5557, 0.4043], ["P", "4f", 0.387, 0.5919, 0.0356]], "relaxed_in": "r²SCAN", "starting_structure": "a calculated one from the Alexandria database"}, "values": {"filled_shells": {"P 3p": {"electrons_per_atom": 3.6, "centre_eV": -3.7, "lower_mark_eV": -9.4, "upper_mark_eV": -0.9}}, "states_at_the_fermi_level_per_eV_per_atom": 0.36, "mean_states_per_eV_per_atom_in_ranges_from_the_fermi_level": {"−1.5 to 0 eV": 0.42, "−0.3 to 0 eV": 0.3, "0 to 0.3 eV": 0.31, "0 to 1.5 eV": 0.13}, "shares_at_the_fermi_level_percent": {"P 3p": 84, "Sr 4d": 9, "the rest": 7}, "states_at_the_fermi_level_per_eV_per_atom_of_its_element": {"Sr 4d": 0.19, "P 3p": 0.37}}, "ground_state": {"method": "r²SCAN", "program": "our DFT code", "energy_above_hull_meV_per_atom": 58, "magnetic_order": "none"}, "notes_on_the_results": {"notes": ["Within 1.5 eV of the Fermi level the density of states, per eV and atom and averaged over about 0.1 eV, is highest (0.82) at −0.85 eV. It stays above half of that from −1.13 to −0.63 eV. Within 1.5 eV of the Fermi level it is lowest (0.003) at +0.95 eV."]}, "run_times": {"this_property": ["Our DFT code, r²SCAN single point with density of states, 2 runs (12 atoms, 196 k-points, 1,092-point k-mesh for the density of states): 27 to 33 s each on 16 vCPUs (AMD EPYC).", "Of these, the runs added for the analysis of the shells (methods run: r²SCAN) used 7.2 vCPU-minutes.", "Of these, the runs added for the analysis of the Fermi level (methods run: r²SCAN) used 8.8 vCPU-minutes.", "A calculation may also rest on runs that weren't added for it."]}}